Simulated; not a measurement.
{"formula": "SrYAgSe3", "space_group": "Cmcm", "property": "relaxed structure and formation energy", "method": {"name": "r²SCAN+rVV10", "program": "dft", "known_error": "On compounds with a large volume per atom in our tests, it missed measured formation enthalpies by 0.06 eV per atom and volumes by 1.7% on average. Its competing phases and elements may have used one too. Put on one zero, their energies agreed within 0.13 meV per atom in nine of ten, but about one magnetic run in fifty ended in another state."}, "notes": ["A learned potential took the relaxation's first steps, and DFT finished it. No distortion of lower symmetry was looked for, except any that an order of spins or orbitals brings, so the crystal may be unstable against one.", "The hull is built from a list of measured and predicted phases of these elements, in the same method. Most of those were relaxed by a learned potential and then loosely by DFT, which in a few left the potential's cell as it was.", "In our tests the cohesive energies of 22 transition metals missed by 0.4 eV per atom on average, and a compound carries its elements' errors in proportion.", "A label such as Se1 counts that element's sites, in the structure's order.", "r²SCAN+rVV10 puts Cu's and Ag's filled d levels too high, so such a compound's gap is typically 0.6 to 1.1 eV too narrow, and can close."], "structure": {"cell": {"a": 4.163, "b": 13.716, "c": 10.627}, "sites": [["Ag", "4c", 0, 0.4723, 0.25], ["Sr", "4c", 0, 0.7547, 0.25], ["Y", "4a", 0, 0, 0], ["Se", "4c", 0, 0.0892, 0.25], ["Se", "8f", 0, 0.3584, 0.0548]], "relaxed_in": "r²SCAN+rVV10", "before_relaxation": {"source": "a calculated one, made by putting other elements into a structure from the Materials Project or the Crystallography Open Database and relaxing it with the learned potential PET-OMat", "space_group": "Cmcm", "cell": {"a": 4.185, "b": 13.908, "c": 10.717}, "sites": [["Ag", "4c", 0, 0.4735, 0.25], ["Sr", "4c", 0, 0.7562, 0.25], ["Y", "4a", 0, 0, 0], ["Se", "4c", 0, 0.0901, 0.25], ["Se", "8f", 0, 0.3597, 0.0553]]}}, "values": {"formation_energy_eV_per_atom": -1.754, "energy_above_hull_meV_per_atom": 9, "cohesive_energy_eV_per_atom": 4.68, "band_gap_eV": 1.72, "gap_is_direct": false, "least_direct_gap_eV": 1.95, "density_g_per_cm3": 5.71, "volume_Å3_per_atom": 25.28, "magnetic_order": "none", "dimensions_of_bonding": 3, "is_polar": false, "nearest_neighbours_Å": {"Ag–Se": 2.6, "Y–Se": 2.91, "Sr–Se": 3.08}, "neighbours": {"Ag": "4 Se (2 at 2.60 and 2 at 2.63 Å) and 4 Y at 3.40 Å [AgSe₄ tetrahedron, angles 105 to 112°]", "Sr": "8 Se (2 at 3.08, 4 at 3.26 and 2 at 3.59 Å)", "Y": "6 Se (4 at 2.91 and 2 at 2.93 Å) and 4 Ag at 3.40 Å [YSe₆ octahedron, angles 84 to 96°]", "Se1": "2 Ag at 2.63 Å (105° apart), 2 Y at 2.93 Å and 2 Sr at 3.08 Å", "Se2": "1 Ag at 2.60 Å, 2 Y at 2.91 Å and 3 Sr (2 at 3.26 and 1 at 3.59 Å)"}, "shortest_distances_of_other_pairs_Å": {"Ag–Sr": 3.64}, "lowest_mixture_of_other_formulas": [{"formula": "SrY2Se4", "space_group": "Pnma", "share_of_atoms": 0.583, "formation_energy_eV_per_atom": -2.282, "structure_is_from": "the Materials Project"}, {"formula": "Ag2Se", "space_group": "P2_12_12_1", "share_of_atoms": 0.25, "formation_energy_eV_per_atom": -0.125, "structure_is_from": "the Materials Project"}, {"formula": "SrSe", "space_group": "Fm-3m", "share_of_atoms": 0.167, "formation_energy_eV_per_atom": -2.388, "structure_is_from": "the Materials Project"}], "energy_above_that_mixture_meV_per_atom": 6}, "notes_on_the_results": {"notes": ["Through its 4 Se, Ag shares edges with 3 Sr and 4 Y, and corners with 2 Ag (Ag–Se–Ag 105°) and 4 Sr. Through its 8 Se, Sr shares faces with 2 Sr, edges with 3 Ag, 4 Sr and 6 Y, and corners with 4 Ag and 4 Y. Through its 6 Se, Y shares edges with 4 Ag, 6 Sr and 2 Y, and corners with 4 Sr and 2 Y (Y–Se–Y 131°).", "The formation energy is relative to fcc Ag, fcc Sr (ferromagnetic in r²SCAN+rVV10, unlike the real metal; the moments lower that metal by about 8 meV per Sr atom), hcp Y (ferromagnetic in r²SCAN+rVV10, unlike the real metal; the moments lower that metal by about 40 meV per Y atom) and trigonal Se.", "The crystal lies 9 meV per atom above another structure of this formula, one from Alexandria in space group P2_1/m. That structure has a formation energy of −1.763 eV per atom and 25.9 Å³ per atom, and is listed with 12 atoms in its primitive cell. On its own mesh of k-points, that structure's gap is 1.2 eV in r²SCAN+rVV10.", "No moments survive from a start with parallel spins.", "The band gap is indirect, from Γ to the zone-boundary point k = (0, 1, 0). The least direct gap lies at the zone-boundary point k = (0, 1, 0). Here k is in the reciprocal axes of the conventional cell."]}, "run_times": {"relaxation_and_ground_state": ["The learned potential PET-MAD, first guess at the structure, which DFT may not use (12 atoms): 9 s on 4 vCPUs (Intel Xeon).", "r²SCAN+rVV10 single point, 2 runs (12 atoms): 22 s (48 k-points, spin-polarised) and 29 s (144 k-points) on 4 vCPUs (AMD EPYC).", "r²SCAN+rVV10 relaxation (12 atoms, 48 k-points, 5 steps): 12 s on 16 vCPUs (AMD EPYC).", "r²SCAN+rVV10 single point with band energies (12 atoms, 48 k-points, bands at 52 k-points): 13 s on 16 vCPUs (AMD EPYC).", "r²SCAN+rVV10 single point with band energies (12 atoms, 48 k-points, bands at 8 k-points): 16 s on 4 vCPUs (AMD EPYC).", "Together these used 12 vCPU-minutes."]}}